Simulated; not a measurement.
{"formula": "Pd3Al7", "space_group": "Im-3m", "property": "Bader charges", "method": {"name": "r²SCAN, with Bader's analysis of the density", "program": "our DFT code", "known_error": "In our tests on over 100 crystals, our DFT code's and VASP's mean charges of an element differed by 0.01 e in the median, and by about 0.3 e at most, in perchlorates, where our DFT code's match a calculation with all the electrons."}, "notes": ["Sites are numbered by element in the order of the structure's list, and are given only where an element's atoms differ by 0.05 e or more.", "A Bader charge is not an oxidation state: in a salt it's usually smaller, and in an alloy it also counts how the atoms share the space.", "Our own script averages the atoms' charges, and gives any maximum of the density on a bond between two like atoms of a non-metal or metalloid to those atoms.", "Electrons between the atoms, as in an electride, count as an atom's unless the density has a maximum there."], "values": {"mean_charges_e": {"Pd": -3.32, "Al": 1.42}, "charges_of_unlike_sites_e": {"Al1": 1.56, "Al2": 1.32}, "mean_basin_volumes_Å3": {"Pd": 31.1, "Al": 10.4}}, "structure": {"cell": {"a": 8.722}, "sites": [["Pd", "12e", 0.3434, 0, 0], ["Al", "12d", 0.25, 0, 0.5], ["Al", "16f", 0.1616, 0.1616, 0.1616]], "relaxed_in": "r²SCAN", "starting_structure": "a calculated one from the Open Quantum Materials Database"}, "ground_state": {"method": "r²SCAN", "program": "our DFT code", "energy_above_hull_meV_per_atom": 51, "magnetic_order": "none"}, "run_times": {"this_property": ["Our DFT code, r²SCAN single point with Bader charges (20 atoms, 7×7×7 k-mesh): 47 s on 4 vCPUs (AMD EPYC)."]}}